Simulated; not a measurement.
{"formula": "CdAu2F8", "space_group": "P4/mcc", "property": "elastic stiffness", "method": {"name": "r²SCAN, from the stresses under strains of about 1% with the atoms relaxed, at 0 K", "program": "dft", "known_error": "In our tests of r²SCAN on semiconductors and insulators without moments, the bulk modulus was typically 6% from the measured one (167 crystals), and the shear modulus 4%, mostly too high (57)."}, "notes": ["The constants are the independent ones, in Voigt's notation, with x along a and y in the plane of a and b.", "The first three moduli are a polycrystal's, as Hill's means of Reuss's and Voigt's bounds, and they give the sound speeds and the Debye temperature. The hydrostatic bulk modulus is a single crystal's, in the limit of zero pressure. The minimum conductivity is Cahill's estimate of what vibrations alone would carry in the same solid fully disordered, at high temperature, and isn't the crystal's.", "An elastically stable crystal can still have unstable vibrations.", "The values leave out spin–orbit coupling.", "The remaining notes are on the crystal's structure and ground state.", "In our tests on compounds of Rh, Ir, Pd, Pt or Au with oxygen or a halogen, the gap in r²SCAN was typically 30 to 50% narrower than HSE06's, which may itself be too wide.", "With spin–orbit coupling a gap in r²SCAN is usually too narrow, so it needn't be nearer the real one than the gap without."], "caution": "The crystal's structure or ground state is in some doubt; see the notes after the results.", "values": {"bulk_modulus_GPa": 26.5, "shear_modulus_GPa": 19.5, "young_modulus_GPa": 47.0, "poisson_ratio": 0.2, "elastically_stable": true, "elastic_constants_GPa": {"C11": 43.4, "C12": 5.8, "C13": 21.3, "C33": 73.7, "C44": 23.2, "C66": 16.4}, "density_g_per_cm3": 6.4, "hydrostatic_bulk_modulus_GPa": 24.4, "bulk_modulus_bounds_GPa": [24.4, 28.6], "shear_modulus_bounds_GPa": [19.0, 20.0], "universal_anisotropy_index": 0.45, "bulk_over_shear_modulus": 1.36, "young_moduli_along_x_y_z_GPa": [37.2, 37.2, 55.3], "linear_compressibilities_along_x_y_z_per_TPa": [19.3, 19.3, 2.43], "longitudinal_sound_speed_km_per_s": 2.86, "transverse_sound_speed_km_per_s": 1.75, "mean_sound_speed_km_per_s": 1.93, "debye_temperature_K": 230, "minimum_lattice_thermal_conductivity_W_per_m_K": 0.57}, "structure": {"cell": {"a": 5.755, "c": 10.317}, "sites": [["Cd", "2a", 0, 0, 0.25], ["Au", "4e", 0, 0.5, 0], ["F", "16n", 0.1468, 0.3073, 0.1302]], "relaxed_in": "r²SCAN", "starting_structure": "a measured one from the Crystallography Open Database"}, "ground_state": {"method": "r²SCAN", "program": "dft", "energy_above_hull_meV_per_atom": 0, "magnetic_order": "none"}, "notes_on_the_results": {"notes": ["The remaining notes are on the crystal's structure and ground state.", "Learned potentials relaxed some other structures of this formula and put them higher, and DFT didn't calculate them, so one may still be lower."]}, "run_times": {"this_property": ["r²SCAN relaxation in a fixed cell for the elastic constants, 5 runs (22 atoms, 75 k-points): from 7 s (1 step) to 23 s (5 steps) on 16 vCPUs (AMD EPYC), summing to 76 s."]}}